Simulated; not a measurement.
{"series": "Displacing W, bonded to 6 S, in WS2 (2H structure)", "what_changes": "the kick's direction (indexed in hexagonal axes)", "about": "These values are gathered from the members' own records, and the series may have further members that aren't given here. A pair of members is compared in the methods that have both. The methods disagree on it if two put it in opposite orders, each by more than any stated margin, and it's otherwise too close to tell if one is within that margin. Signs are counted likewise. A percentage is null where the mean size is within the margin. Agreement between methods doesn't show that they're right.", "quantities": [{"quantity": "the threshold displacement energy for any lasting damage, in eV", "methods_and_checks": ["Molecular dynamics in r²SCAN, in VASP, from rest, in cells of about 140 to 200 atoms. The damage may be among any of the crystal's elements, and not only the struck one. In crystals of this sort these thresholds haven't been checked against measurements. In oxides, the same method's least thresholds for O came out 60% and 72% under two measured ones."], "members": [{"member": "about 3° off [0 0 0 1], 48° from pointing at a bonded neighbour", "note": "This is the bulk crystal, in which the next layer stops an atom that would leave a monolayer. ", "r²SCAN": 15.0}, {"member": "about 3° off [1 1 −2 0], 46° from pointing at a bonded neighbour", "note": "This direction was run again in a slightly larger cell of another shape. The first, which other directions use, repeats along the kick after only five metal atoms, and in MoS2 and WS2 kicks slid that whole endless row, which passed for damage. This is the bulk crystal, in which the next layer stops an atom that would leave a monolayer. At 46.9 eV the total energy drifted by -1.5 eV, or 3% of the kick. At 51.4 eV the interstitial went so far that it ends nearer a periodic image of its vacancy than the vacancy itself. At 46.9 eV a site of W is filled only by an atom of S that is 0.50 bonds from it, and could also be called empty, so the threshold for a vacancy may rest on our rule for an empty site.", "r²SCAN": 44.8}, {"member": "about 3° off [1 0 −1 0], 65° from pointing at a bonded neighbour", "note": "This is the bulk crystal, in which the next layer stops an atom that would leave a monolayer. At 35.7 eV a site of W is filled only by an atom of S that is 0.52 bonds from it, and could also be called empty, so the threshold for a vacancy may rest on our rule for an empty site. At 106.0 eV a site of W is filled only by an atom of S that is 0.52 bonds from it, and could also be called empty, so the threshold for a vacancy may rest on our rule for an empty site. The damage at 35.7 eV lies in a narrow window, since the next stronger kick that was tried, 42.8 eV, left none.", "r²SCAN": 34.2}, {"member": "about 3° off [−1 0 1 0], 38° from pointing at a bonded neighbour", "note": "In this direction the damage was watched three times as long as in others, since that of one kick had healed, or seemed to change, after the usual time. This is the bulk crystal, in which the next layer stops an atom that would leave a monolayer. At 32.6 eV the total energy drifted by -2.1 eV, or 6% of the kick. At 42.8 eV the total energy drifted by -2.8 eV, or 7% of the kick. At 32.6 eV a site of W is filled only by an atom of S that is 0.52 bonds from it, and could also be called empty, so the threshold for a vacancy may rest on our rule for an empty site. At 35.7 eV a site of W is filled only by an atom of S that is 0.52 bonds from it, and could also be called empty, so the threshold for a vacancy may rest on our rule for an empty site.", "r²SCAN": 31.1}, {"member": "about 3° off the line of one of its bonds, towards that neighbour, 3° from pointing at a bonded neighbour", "note": "The site that is emptied is one of S. This is the bulk crystal, in which the next layer stops an atom that would leave a monolayer.", "r²SCAN": 26.0}, {"member": "about 3° off the line of one of its bonds, away from that neighbour, 42° from pointing at a bonded neighbour", "note": "This is the bulk crystal, in which the next layer stops an atom that would leave a monolayer.", "r²SCAN": 19.7}, {"member": "random direction 1, along [−0.32 1 −0.68 −0.47], 16° from pointing at a bonded neighbour", "note": "This is the bulk crystal, in which the next layer stops an atom that would leave a monolayer.", "r²SCAN": 18.0}, {"member": "random direction 2, along [−1 0.52 0.48 0.11], 36° from pointing at a bonded neighbour", "note": "This is the bulk crystal, in which the next layer stops an atom that would leave a monolayer.", "r²SCAN": 34.2}, {"member": "random direction 3, along [1 −0.71 −0.29 −0.73], 24° from pointing at a bonded neighbour", "note": "This is the bulk crystal, in which the next layer stops an atom that would leave a monolayer.", "r²SCAN": 18.0}, {"member": "random direction 4, along [−1 0.5 0.5 0.29], 24° from pointing at a bonded neighbour", "note": "This is the bulk crystal, in which the next layer stops an atom that would leave a monolayer.", "r²SCAN": 19.7}, {"member": "random direction 5, along [0.69 0.31 −1 −0.51], 31° from pointing at a bonded neighbour", "note": "This is the bulk crystal, in which the next layer stops an atom that would leave a monolayer.", "r²SCAN": 16.4}, {"member": "random direction 6, along [−1 0.73 0.27 −0.02], 55° from pointing at a bonded neighbour", "note": "This is the bulk crystal, in which the next layer stops an atom that would leave a monolayer. At 51.4 eV an atom ends 0.81 bonds from its own site, close to where that site would count as empty or not, so the threshold for a vacancy may rest on our choice of that limit.", "r²SCAN": 49.1}]}, {"quantity": "the threshold displacement energy for a vacancy and an interstitial, in eV", "methods_and_checks": ["Molecular dynamics in r²SCAN, in VASP, from rest, in cells of about 140 to 200 atoms. The damage may be among any of the crystal's elements, and not only the struck one. In crystals of this sort these thresholds haven't been checked against measurements. In oxides, the same method's least thresholds for O came out 60% and 72% under two measured ones."], "members": [{"member": "about 3° off [0 0 0 1], 48° from pointing at a bonded neighbour", "note": "This is the bulk crystal, in which the next layer stops an atom that would leave a monolayer. ", "r²SCAN": 15.0}, {"member": "about 3° off [1 1 −2 0], 46° from pointing at a bonded neighbour", "note": "This direction was run again in a slightly larger cell of another shape. The first, which other directions use, repeats along the kick after only five metal atoms, and in MoS2 and WS2 kicks slid that whole endless row, which passed for damage. This is the bulk crystal, in which the next layer stops an atom that would leave a monolayer. At 46.9 eV the total energy drifted by -1.5 eV, or 3% of the kick. At 51.4 eV the interstitial went so far that it ends nearer a periodic image of its vacancy than the vacancy itself. At 46.9 eV a site of W is filled only by an atom of S that is 0.50 bonds from it, and could also be called empty, so the threshold for a vacancy may rest on our rule for an empty site.", "r²SCAN": 49.1}, {"member": "about 3° off [1 0 −1 0], 65° from pointing at a bonded neighbour", "note": "None of the kicks that were tried, up to 106.0 eV, left it. This is the bulk crystal, in which the next layer stops an atom that would leave a monolayer. At 35.7 eV a site of W is filled only by an atom of S that is 0.52 bonds from it, and could also be called empty, so the threshold for a vacancy may rest on our rule for an empty site. At 106.0 eV a site of W is filled only by an atom of S that is 0.52 bonds from it, and could also be called empty, so the threshold for a vacancy may rest on our rule for an empty site. The damage at 35.7 eV lies in a narrow window, since the next stronger kick that was tried, 42.8 eV, left none."}, {"member": "about 3° off [−1 0 1 0], 38° from pointing at a bonded neighbour", "note": "In this direction the damage was watched three times as long as in others, since that of one kick had healed, or seemed to change, after the usual time. This is the bulk crystal, in which the next layer stops an atom that would leave a monolayer. At 32.6 eV the total energy drifted by -2.1 eV, or 6% of the kick. At 42.8 eV the total energy drifted by -2.8 eV, or 7% of the kick. At 32.6 eV a site of W is filled only by an atom of S that is 0.52 bonds from it, and could also be called empty, so the threshold for a vacancy may rest on our rule for an empty site. At 35.7 eV a site of W is filled only by an atom of S that is 0.52 bonds from it, and could also be called empty, so the threshold for a vacancy may rest on our rule for an empty site.", "r²SCAN": 41.0}, {"member": "about 3° off the line of one of its bonds, towards that neighbour, 3° from pointing at a bonded neighbour", "note": "The site that is emptied is one of S. This is the bulk crystal, in which the next layer stops an atom that would leave a monolayer.", "r²SCAN": 26.0}, {"member": "about 3° off the line of one of its bonds, away from that neighbour, 42° from pointing at a bonded neighbour", "note": "This is the bulk crystal, in which the next layer stops an atom that would leave a monolayer.", "r²SCAN": 19.7}, {"member": "random direction 1, along [−0.32 1 −0.68 −0.47], 16° from pointing at a bonded neighbour", "note": "This is the bulk crystal, in which the next layer stops an atom that would leave a monolayer.", "r²SCAN": 18.0}, {"member": "random direction 2, along [−1 0.52 0.48 0.11], 36° from pointing at a bonded neighbour", "note": "This is the bulk crystal, in which the next layer stops an atom that would leave a monolayer.", "r²SCAN": 34.2}, {"member": "random direction 3, along [1 −0.71 −0.29 −0.73], 24° from pointing at a bonded neighbour", "note": "This is the bulk crystal, in which the next layer stops an atom that would leave a monolayer.", "r²SCAN": 18.0}, {"member": "random direction 4, along [−1 0.5 0.5 0.29], 24° from pointing at a bonded neighbour", "note": "This is the bulk crystal, in which the next layer stops an atom that would leave a monolayer.", "r²SCAN": 19.7}, {"member": "random direction 5, along [0.69 0.31 −1 −0.51], 31° from pointing at a bonded neighbour", "note": "This is the bulk crystal, in which the next layer stops an atom that would leave a monolayer.", "r²SCAN": 16.4}, {"member": "random direction 6, along [−1 0.73 0.27 −0.02], 55° from pointing at a bonded neighbour", "note": "This is the bulk crystal, in which the next layer stops an atom that would leave a monolayer. At 51.4 eV an atom ends 0.81 bonds from its own site, close to where that site would count as empty or not, so the threshold for a vacancy may rest on our choice of that limit.", "r²SCAN": 49.1}]}, {"quantity": "the energy stored in the relaxed damage that the weakest damaging kick leaves, in eV", "methods_and_checks": ["Single points in VASP, without spin, on the damage that r²SCAN's molecular dynamics left, relaxed in r²SCAN. The members' damage may be of different kinds. These energies haven't been checked against measurements."], "members": [{"member": "about 3° off [0 0 0 1], 48° from pointing at a bonded neighbour", "note": "This is the bulk crystal, in which the next layer stops an atom that would leave a monolayer. ", "r²SCAN": 8.28, "PBEsol": 8.1, "RPBE": 8.22, "HSE06": 9.12}, {"member": "about 3° off [1 1 −2 0], 46° from pointing at a bonded neighbour", "note": "This direction was run again in a slightly larger cell of another shape. The first, which other directions use, repeats along the kick after only five metal atoms, and in MoS2 and WS2 kicks slid that whole endless row, which passed for damage. This is the bulk crystal, in which the next layer stops an atom that would leave a monolayer. At 46.9 eV the total energy drifted by -1.5 eV, or 3% of the kick. At 51.4 eV the interstitial went so far that it ends nearer a periodic image of its vacancy than the vacancy itself. At 46.9 eV a site of W is filled only by an atom of S that is 0.50 bonds from it, and could also be called empty, so the threshold for a vacancy may rest on our rule for an empty site.", "r²SCAN": 10.11, "PBEsol": 9.69, "RPBE": 9.8, "HSE06": 10.81}, {"member": "about 3° off [1 0 −1 0], 65° from pointing at a bonded neighbour", "note": "This is the bulk crystal, in which the next layer stops an atom that would leave a monolayer. At 35.7 eV a site of W is filled only by an atom of S that is 0.52 bonds from it, and could also be called empty, so the threshold for a vacancy may rest on our rule for an empty site. At 106.0 eV a site of W is filled only by an atom of S that is 0.52 bonds from it, and could also be called empty, so the threshold for a vacancy may rest on our rule for an empty site. The damage at 35.7 eV lies in a narrow window, since the next stronger kick that was tried, 42.8 eV, left none.", "r²SCAN": 10.08, "PBEsol": 9.68, "RPBE": 9.8, "HSE06": 10.76}, {"member": "about 3° off [−1 0 1 0], 38° from pointing at a bonded neighbour", "note": "In this direction the damage was watched three times as long as in others, since that of one kick had healed, or seemed to change, after the usual time. This is the bulk crystal, in which the next layer stops an atom that would leave a monolayer. At 32.6 eV the total energy drifted by -2.1 eV, or 6% of the kick. At 42.8 eV the total energy drifted by -2.8 eV, or 7% of the kick. At 32.6 eV a site of W is filled only by an atom of S that is 0.52 bonds from it, and could also be called empty, so the threshold for a vacancy may rest on our rule for an empty site. At 35.7 eV a site of W is filled only by an atom of S that is 0.52 bonds from it, and could also be called empty, so the threshold for a vacancy may rest on our rule for an empty site.", "r²SCAN": 10.14, "PBEsol": 9.72, "RPBE": 9.81, "HSE06": 10.89}, {"member": "about 3° off the line of one of its bonds, towards that neighbour, 3° from pointing at a bonded neighbour", "note": "The site that is emptied is one of S. This is the bulk crystal, in which the next layer stops an atom that would leave a monolayer.", "r²SCAN": 14.67, "PBEsol": 14.09, "RPBE": 14.4, "HSE06": 15.25}, {"member": "about 3° off the line of one of its bonds, away from that neighbour, 42° from pointing at a bonded neighbour", "note": "This is the bulk crystal, in which the next layer stops an atom that would leave a monolayer.", "r²SCAN": 9.55, "PBEsol": 9.25, "RPBE": 9.4, "HSE06": 10.26}, {"member": "random direction 1, along [−0.32 1 −0.68 −0.47], 16° from pointing at a bonded neighbour", "note": "This is the bulk crystal, in which the next layer stops an atom that would leave a monolayer.", "r²SCAN": 9.55, "PBEsol": 9.26, "RPBE": 9.41, "HSE06": 10.26}, {"member": "random direction 2, along [−1 0.52 0.48 0.11], 36° from pointing at a bonded neighbour", "note": "This is the bulk crystal, in which the next layer stops an atom that would leave a monolayer.", "r²SCAN": 8.28, "PBEsol": 8.1, "RPBE": 8.22, "HSE06": 9.1}, {"member": "random direction 3, along [1 −0.71 −0.29 −0.73], 24° from pointing at a bonded neighbour", "note": "This is the bulk crystal, in which the next layer stops an atom that would leave a monolayer.", "r²SCAN": 9.56, "PBEsol": 9.27, "RPBE": 9.42, "HSE06": 10.27}, {"member": "random direction 4, along [−1 0.5 0.5 0.29], 24° from pointing at a bonded neighbour", "note": "This is the bulk crystal, in which the next layer stops an atom that would leave a monolayer.", "r²SCAN": 9.57, "PBEsol": 9.28, "RPBE": 9.43, "HSE06": 10.28}, {"member": "random direction 5, along [0.69 0.31 −1 −0.51], 31° from pointing at a bonded neighbour", "note": "This is the bulk crystal, in which the next layer stops an atom that would leave a monolayer.", "r²SCAN": 9.53, "PBEsol": 9.24, "RPBE": 9.38, "HSE06": 10.24}, {"member": "random direction 6, along [−1 0.73 0.27 −0.02], 55° from pointing at a bonded neighbour", "note": "This is the bulk crystal, in which the next layer stops an atom that would leave a monolayer. At 51.4 eV an atom ends 0.81 bonds from its own site, close to where that site would count as empty or not, so the threshold for a vacancy may rest on our choice of that limit.", "r²SCAN": 13.58, "PBEsol": 13.18, "RPBE": 13.36, "HSE06": 14.53}], "agreement": {"margin": 0.2, "all methods": {"on_each_member's_sign": {"agree": 12, "disagree": 0}, "on_each_pair's_order": {"agree": 52, "disagree": 0, "too_close_to_tell": 14}}, "PBEsol against r²SCAN": {"on_each_member's_sign": {"agree": 12, "disagree": 0}, "on_each_pair's_order": {"agree": 52, "disagree": 0, "too_close_to_tell": 14}, "mean_difference": -0.337, "mean_absolute_difference_as_percent_of_the_mean_size": 3.3, "mean_absolute_difference_in_changes_between_members_as_percent_of_their_mean_size": 6.6}, "RPBE against r²SCAN": {"on_each_member's_sign": {"agree": 12, "disagree": 0}, "on_each_pair's_order": {"agree": 52, "disagree": 0, "too_close_to_tell": 14}, "mean_difference": -0.187, "mean_absolute_difference_as_percent_of_the_mean_size": 1.8, "mean_absolute_difference_in_changes_between_members_as_percent_of_their_mean_size": 5.6}, "HSE06 against r²SCAN": {"on_each_member's_sign": {"agree": 12, "disagree": 0}, "on_each_pair's_order": {"agree": 52, "disagree": 0, "too_close_to_tell": 14}, "mean_difference": 0.739, "mean_absolute_difference_as_percent_of_the_mean_size": 7.2, "mean_absolute_difference_in_changes_between_members_as_percent_of_their_mean_size": 5.2}}}]}